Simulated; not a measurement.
{"formula": "VTeS", "space_group": "C2/m", "property": "plasma frequency and Fermi velocity", "method": {"name": "r²SCAN+rVV10", "program": "The DFT code and BoltzTraP2 26.3.1", "known_error": "In our tests on 28 metals, its plasma frequencies missed the measured ones by 13% in the median and were mostly too high, most of all in the magnets Fe and FeSn, at 1.7 and 2.6 times the measured."}, "notes": ["BoltzTraP2 interpolated the bands from 4524 irreducible k-points. The sums over the Fermi surface are at 300 K, without spin–orbit coupling. The plasma frequency is Drude's, unscreened. All electrons are taken to have one mean free path λ, which isn't calculated. Correlations that make electrons heavier are left out.", "These are the figures of the magnetic order that is given, and can change much with that order.", "The remaining notes are on the crystal's structure and ground state.", "Without a U, r²SCAN+rVV10 can turn an insulating sulfide or selenide with moments into a metal, as r²SCAN did GaV₄S₈ in our tests, though most such metals had no gap in HSE06 either.", "r²SCAN+rVV10 can give a metal moments that are too large, or that the real one lacks, and can choose the wrong order."], "caution": "The crystal's structure or ground state is in some doubt; see the notes after the results.", "structure": {"cell": {"a": 13.673, "b": 3.306, "c": 6.395, "beta": 115.67}, "sites": [["V", "4i", 0.2454, 0, 0.1932], ["Te", "4i", 0.123, 0, 0.4496], ["S", "4i", 0.3709, 0, 0.0377]], "relaxed_in": "r²SCAN+rVV10", "starting_structure": "a calculated one from the Alexandria database"}, "values": {"plasma_frequency_eV": 2.35, "rms_fermi_velocity_1e5_m_per_s": 3.52, "resistivity_times_mean_free_path_1e-16_ohm_m2": 40.4, "lowest_plasma_frequency_eV": 0.74, "highest_plasma_frequency_eV": 3.65, "resistivity_times_mean_free_path_along_best_axis_1e-16_ohm_m2": 20.7, "resistivity_times_mean_free_path_along_worst_axis_1e-16_ohm_m2": 212}, "ground_state": {"method": "r²SCAN+rVV10", "program": "dft", "energy_above_hull_meV_per_atom": 105, "magnetic_order": "antiferromagnetic", "kind_of_order_is_decided_in_this_method": false}, "notes_on_the_results": {"notes": ["The plasma frequency is 3.65 eV along b, 1.63 at 7° from c and 0.74 at 7° from the normal to the bc plane, with a root mean square of 2.35. On their own k-mesh, these sums have 0.37 states per eV and atom at the Fermi level.", "The resistivity times λ is 20.7 × 10⁻¹⁶ Ω m² along b, 47.0 at 6° from c and 212 at 6° from the normal to the bc plane, with a harmonic mean of 40.4.", "The remaining notes are on the crystal's structure and ground state.", "The magnetic order is undecided, since the lowest states are too close to rank with confidence."]}, "run_times": {"this_property": ["r²SCAN+rVV10 single point with band energies, 17 runs (12 atoms, 480 k-points, spin-polarised): from 31 s (bands at 86 k-points) to 74 s (bands at 647 k-points) on 16 vCPUs (AMD EPYC), summing to 17 min.", "BoltzTraP2, band interpolation and Boltzmann transport, 4 runs (12 atoms, 16 bands): from 6 s (86 irreducible k-points) to 20 s (1,634 irreducible k-points) on 4 vCPUs (Intel Xeon), summing to 39 s.", "BoltzTraP2, band interpolation and Boltzmann transport (12 atoms, 16 bands, 4,524 irreducible k-points): 59 s on 32 vCPUs (AMD EPYC).", "Together these used 5.2 vCPU-hours."]}}